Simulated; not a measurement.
{"formula": "Cs2Hg6S7", "space_group": "P4_2nm", "property": "relaxed structure and ground state", "method": {"name": "PBEsol", "program": "dft", "in_general": "The crystal is relaxed with density functional theory in a plane-wave PAW code, using PBEsol, a GGA functional, with spin. DFT starts from a learned potential's guess (PET-MAD or PET-OMat) where that lies near the starting structure, and from the starting structure too where the guess goes far. A few collinear magnetic orders are tried wherever a moment survives, and the relaxation keeps the starting symmetry unless such an order lowers it. All this is at 0 K, for perfectly ordered crystals, without zero-point energy, spin–orbit coupling, a Hubbard U or long-range dispersion forces."}, "values": {"volume_Å3_per_atom": 26.97, "density_g_per_cm3": 6.95, "formation_energy_eV_per_atom": -0.463, "band_gap_eV": 0.62, "least_direct_gap_eV": 0.62, "magnetic_order": "none"}, "structure": {"cell": {"a": 13.956, "c": 4.155}, "sites": [["Cs", "4c", 0.17, 0.17, 0], ["Hg", "4c", 0.401, 0.401, 0.0859], ["Hg", "8d", 0.0747, 0.6538, 0.0065], ["S", "2a", 0, 0, 0.2626], ["S", "4c", 0.3178, 0.3178, 0.4973], ["S", "8d", 0.0216, 0.3065, 0.5058]], "relaxed_in": "PBEsol", "starting_structure": "a measured one from the Crystallography Open Database", "before_relaxation": {"space_group": "P4_2nm", "cell": {"a": 14.063, "c": 4.189}, "sites": [["Cs", "4c", 0.1689, 0.1689, 0], ["Hg", "4c", 0.4008, 0.4008, 0.1013], ["Hg", "8d", 0.0741, 0.6525, 0.0085], ["S", "2a", 0, 0, 0.2851], ["S", "4c", 0.3172, 0.3172, 0.5038], ["S", "8d", 0.0207, 0.308, 0.5071]]}}, "measured": ["Measured at 215 K: a = 14.063 Å and c = 4.189 Å (Bugaris and Ibers, Acta Crystallographica E, 2008; COD 2219453). The relaxed volume is 2.3% smaller. In the measured cell, the relaxed fractional coordinates put every atom within 0.08 Å of its measured place."], "notes_on_the_results": {"notes": ["Relaxed Cs₂Hg₆S₇: space group P4_2nm, 30 atoms in the primitive cell, 26.97 Å³ per atom, 6.95 g/cm³", "Neighbours: Cs has 7 S at 3.48 to 3.59 Å. Hg1 has 3 S (2 at 2.37 and 1 at 2.95 Å, the nearest two 168° apart) [HgS₃, flat, with angles of 89, 102 and 168°; 3 more S at 3.37 to 3.42 Å]. Hg2 has 4 S at 2.48 to 2.74 Å [HgS₄, with angles of 96 to 121°]. S1 has 2 Hg at 2.37 Å (111° apart) and 2 Cs at 3.53 Å. S2 has 4 Hg (1 at 2.37, 2 at 2.74 and 1 at 2.95 Å) and 2 Cs at 3.57 and 3.59 Å. S3 has 3 Hg (1 at 2.48, 1 at 2.53 and 1 at 2.54 Å) and 2 Cs at 3.48 and 3.51 Å. The shortest Hg–Hg distance is 3.88 Å.", "Formation energy: −0.463 eV per atom, from bcc Cs (space group Im-3m), solid Hg (space group R-3m) and orthorhombic S₈ (space group Fddd).", "Magnetism: no moments survive from a start with parallel spins.", "Band gap (PBEsol): 0.62 eV, direct, at Γ."]}, "run_times": {"this_calculation": ["PBEsol single point, 3 runs (30 atoms): from 30 s (12 k-points, spin-polarised) to 39 s (81 k-points) on 4 vCPUs (AMD EPYC), summing to 1.8 min.", "PBEsol relaxation (30 atoms, 20 k-points, 7 steps): 29 s on 16 vCPUs (AMD EPYC).", "PBEsol single point with band energies (30 atoms, 32 k-points, bands at 45 k-points): 51 s on 16 vCPUs (Intel Xeon).", "PBEsol single point with band energies, 3 runs (30 atoms, 32 k-points): from 27 s (bands at 3 k-points) to 38 s (bands at 10 k-points) on 4 vCPUs (AMD EPYC), summing to 1.7 min.", "Together these used 35 vCPU-minutes."]}}